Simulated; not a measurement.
{"formula": "HfZrRhZn", "space_group": "P4mm", "property": "relaxed structure and formation energy", "method": {"name": "r²SCAN", "program": "dft", "known_error": "On alloys and other crystals with few anions or none in our tests, it missed measured formation enthalpies by 0.05 eV per atom and volumes by 1.5% on average. Its competing phases and elements may have used any of our builds. Put on one zero, their energies agreed within 0.13 meV per atom in nine of ten, but about one magnetic run in fifty ended in another state."}, "notes": ["A learned potential took the relaxation's first steps, and DFT finished it. No distortion of lower symmetry was looked for, except any that an order of spins or orbitals brings, so the crystal may be unstable against one.", "The values with spin–orbit coupling rest on a further run, with no atom moved. All the others leave it out.", "The hull is built from a list of measured and predicted phases of these elements, in the same method. Most of those were relaxed by a learned potential and then loosely by DFT, which in a few left the potential's cell as it was.", "In our tests the cohesive energies of 22 transition metals missed by 0.4 eV per atom on average, and a compound carries its elements' errors in proportion.", "The states at the Fermi level are averaged over about 0.1 eV.", "The formation energy is relative to hcp Hf, ω-Zr (lower in r²SCAN than its usual form), fcc Rh and hcp Zn.", "Our list of phases has no other structure of this formula, so none was compared."], "structure": {"cell": {"a": 3.312, "c": 6.476}, "sites": [["Hf", "1a", 0, 0, 0], ["Zr", "1a", 0, 0, 0.4896], ["Rh", "1b", 0.5, 0.5, 0.2298], ["Zn", "1b", 0.5, 0.5, 0.7502]], "relaxed_in": "r²SCAN", "before_relaxation": {"source": "a calculated one from the Alexandria database", "space_group": "P4mm", "cell": {"a": 3.327, "c": 6.527}, "sites": [["Hf", "1a", 0, 0, 0], ["Zr", "1a", 0, 0, 0.4895], ["Rh", "1b", 0.5, 0.5, 0.227], ["Zn", "1b", 0.5, 0.5, 0.7491]]}}, "values": {"formation_energy_eV_per_atom": -0.553, "energy_above_hull_meV_per_atom": 81, "cohesive_energy_eV_per_atom": 5.29, "band_gap_eV": 0.0, "states_at_fermi_level_per_eV_per_atom": 0.57, "unenhanced_sommerfeld_coefficient_mJ_per_K2_per_mol_of_atoms": 1.34, "density_g_per_cm3": 10.24, "volume_Å3_per_atom": 17.76, "magnetic_order": "none", "formation_energy_with_spin_orbit_eV_per_atom": -0.556, "band_gap_with_spin_orbit_eV": 0.0, "states_at_fermi_level_with_spin_orbit_per_eV_per_atom": 0.56, "dimensions_of_bonding": 3, "is_polar": true, "nearest_neighbours_Å": {"Hf–Rh": 2.77, "Hf–Zn": 2.85, "Zr–Rh": 2.88}, "neighbours": {"Hf": "4 Rh at 2.77 Å, 4 Zn at 2.85 Å, 2 Zr at 3.17 and 3.30 Å and 4 Hf at 3.31 Å", "Zr": "4 Rh at 2.88 Å, 4 Zn at 2.89 Å, 2 Hf at 3.17 and 3.30 Å and 4 Zr at 3.31 Å", "Rh": "4 Hf at 2.77 Å, 4 Zr at 2.88 Å, 2 Zn at 3.11 and 3.37 Å and 4 Rh at 3.31 Å", "Zn": "4 Hf at 2.85 Å, 4 Zr at 2.89 Å, 2 Rh at 3.11 and 3.37 Å and 4 Zn at 3.31 Å"}, "lowest_mixture_of_other_formulas": [{"formula": "HfRh", "space_group": "Cmcm", "share_of_atoms": 0.5, "formation_energy_eV_per_atom": -0.946, "structure_is_by_analogy": true}, {"formula": "ZrZn", "space_group": "Pm-3m", "share_of_atoms": 0.5, "formation_energy_eV_per_atom": -0.322, "structure_is_from": "the Materials Project"}], "energy_above_that_mixture_meV_per_atom": 81}, "notes_on_the_results": {"notes": ["No lower state came from starting with parallel or opposed spins."]}, "run_times": {"relaxation_and_ground_state": ["The learned potential PET-MAD, first guess at the structure, which DFT may not use (4 atoms): 11 s on 4 vCPUs (Intel Xeon).", "r²SCAN single point, 11 runs: from 6 s (4 atoms, 432 k-points, spin-polarised, light settings) to 26 s (8 atoms, 256 k-points, spin-polarised, light settings) on 4 vCPUs, summing to 2.5 min.", "r²SCAN relaxation (4 atoms, 512 k-points, 7 steps): 16 s on 4 vCPUs (AMD EPYC).", "r²SCAN relaxation (4 atoms, 2,744 k-points, 6 steps): 19 s on 16 vCPUs (AMD EPYC).", "r²SCAN single point with band energies (4 atoms, 576 k-points, bands at 269 k-points): 17 s on 4 vCPUs (AMD EPYC).", "r²SCAN single point with density of states (4 atoms, 2,000 k-points): 21 s on 4 vCPUs (AMD EPYC).", "r²SCAN+SOC single point with density of states (4 atoms, 2,000 k-points): 25 s on 16 vCPUs (AMD EPYC).", "Together these used 26 vCPU-minutes."]}}